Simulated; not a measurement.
{"material": "amorphous Sn₆₉Ga₁₄Si₁₁In₆ oxide", "family": "amorphous oxide semiconductors", "design": {"base": "Sn", "second": "In", "second_percent": 6, "third": "Si", "third_percent": 11, "fourth": "Ga", "fourth_percent": 14}, "nominal_atomic_percent": {"Ga": 4.83, "In": 2.07, "O": 65.52, "Si": 3.79, "Sn": 23.79}, "method": "One cell of this glass, which learned potentials quenched from the melt and DFT then relaxed. One cell's values scatter about the glass's. Springs kept the hot anions from pairing. So fast a quench leaves more disorder than a real glass has, and the composition may really crystallise or unmix. VASP then calculated the cells in r²SCAN+rVV10 at one k-point, without spin. A cell counts as relaxed if no force is over 0.15 eV/Å. A learned potential proposes how the ions follow a strain or a field, and directions in which it slides are pinned. That can leave one cell's modulus a fifth too high. The moduli are Voigt's averages, an upper bound. Neighbours are counted within 1.32 times the cation's usual distance to its three nearest anions, and their means are over the cations. The mean bond length averages each kind of bond's median. The formation energy is from the elements' crystals and molecules, whose runs had their own cutoff and k-meshes, with no correction. The electrons' responses are plain r²SCAN's. ε∞ is from our DFT code, by perturbation theory on a 3×3×3 mesh, with the cells as VASP had relaxed them. The ions' part of κ is VASP's, with Born charges from a finite field at one k-point. The spectrum is VASP's, of independent electrons on a 3×3×3 mesh, with the empty bands raised by HSE06's shift. Tauc's line is fitted where α is 30,000 to 200,000 per cm, and no gap is given where it ends well below the cells' lowest transitions. The index is at 633 nm, from our DFT code's ε∞, with that spectrum's dispersion.", "check_against_measurements": {"summary": "Against measurements on dense films and bulk glasses of oxides and oxynitrides, this method's mean error, and its root-mean-square error in a change, were: density 1% low and 5% (45 cases); Young's modulus 18% low and 21% (29 cases); index 1% high and 3% (34 cases); dielectric constant κ 3% low and 37% (76 cases); Tauc gap 13% low and 23% (31 cases, and 1 with no value). Over amorphous materials of all sorts, they were 1% high and 2% for 50 bond lengths, and 1% high and 13% for 53 coordination numbers. No formation energy or thermal conductivity was compared. Those cases had ε∞ from VASP's finite field at one k-point, so the index and κ with our DFT code's ε∞ haven't been compared with measurements.", "properties": {"density": {"bar": "met", "least_change_taken_as_resolved": "12%"}, "Young's modulus": {"bar": "missed, with an error in a change of 21% (23% among films), against a bar of 11% and 64% for predicting no change", "least_change_taken_as_resolved": "26%"}, "refractive index": {"bar": "missed, with an error in a change of 4.1% among films, against a bar of 3.5% and 19% for predicting no change", "least_change_taken_as_resolved": "7%"}, "dielectric constant κ": {"bar": "missed, with an error in a change of 37% (45% among films), against a bar of 15% and 90% for predicting no change", "least_change_taken_as_resolved": "57%"}, "mean bond length": {"bar": "missed, with an error in a change of 2.7% among films, against a bar of 2% and 22% for predicting no change", "least_change_taken_as_resolved": "4%"}, "mean coordination number": {"bar": "missed, with an error in a change of 13% (15% among films), against a bar of 10% and 69% for predicting no change", "least_change_taken_as_resolved": "17%"}}}, "atoms_in_the_cell": {"Ga": 6, "In": 2, "O": 66, "Si": 3, "Sn": 24}, "density_g_per_cm3": 6.041, "youngs_modulus_gpa": 138.433, "mean_coordination": 5.457, "mean_bond_length_angstrom": 2.019, "formation_energy_ev_per_atom": -1.873, "static_dielectric_constant": 12.395, "refractive_index": 2.051, "bulk_modulus_gpa": 114.486, "shear_modulus_gpa": 53.306, "electronic_dielectric_constant": 4.024, "hse06_gap_between_levels_at_gamma_ev": 2.341, "failures": [], "structure_from_the_learned_potential": {"cubic_cell_side_angstrom": 10.852, "positions_angstrom": {"Ga": [[2.955, 0.378, 0.73], [6.155, 8.964, 4.78], [0.607, 8.422, 2.321], [3.337, 3.207, 2.232], [0.443, 9.311, 6.897], [1.766, 5.93, 2.588]], "In": [[1.673, 7.162, 5.73], [6.956, 7.561, 10.153]], "O": [[3.447, 4.047, 5.477], [6.126, 5.422, 3.801], [8.129, 3.538, 7.645], [2.49, 1.578, 2.001], [5.078, 7.144, 0.525], [1.044, 10.282, 2.143], [10.41, 3.219, 6.135], [4.031, 4.579, 8.056], [10.123, 1.49, 3.482], [7.83, 6.636, 5.795], [7.49, 5.615, 9.201], [6.752, 9.493, 0.314], [8.793, 8.34, 9.249], [10.056, 10.776, 9.356], [6.031, 5.019, 6.12], [8.033, 3.814, 5.09], [0.177, 1.779, 0.639], [3.101, 7.263, 9.173], [1.887, 8.273, 3.832], [5.735, 1.422, 5.398], [7.343, 8.218, 3.545], [7.409, 2.703, 2.462], [9.57, 9.905, 7.098], [4.008, 1.225, 10.337], [7.611, 9.865, 5.604], [8.149, 7.516, 1.143], [2.979, 0.155, 4.412], [1.845, 2.453, 4.518], [9.112, 0.058, 1.089], [1.867, 4.243, 1.764], [3.851, 9.741, 1.482], [10.598, 7.859, 5.746], [3.038, 1.971, 7.17], [8.403, 1.436, 6.132], [7.092, 5.079, 1.133], [5.279, 9.529, 6.493], [4.566, 2.505, 3.465], [0.3, 10.678, 5.259], [7.845, 0.181, 3.274], [3.628, 6.755, 6.474], [10.811, 6.624, 2.392], [9.984, 3.953, 1.568], [8.239, 2.711, 10.695], [7.45, 10.449, 8.597], [9.484, 5.775, 10.567], [1.279, 5.377, 7.144], [9.747, 9.08, 3.309], [3.67, 5.626, 3.066], [5.702, 7.237, 8.374], [2.239, 7.468, 1.452], [1.112, 5.804, 10.307], [4.726, 7.803, 4.259], [4.69, 3.992, 1.213], [2.316, 9.038, 6.716], [6.029, 1.183, 0.999], [8.653, 5.762, 3.687], [1.983, 10.104, 10.481], [0.592, 8.034, 8.345], [1.343, 5.528, 4.423], [5.536, 1.131, 8.347], [4.511, 9.398, 9.503], [10.642, 8.614, 0.556], [5.389, 10.229, 3.564], [10.685, 3.568, 9.243], [5.738, 3.531, 9.532], [2.475, 3.573, 9.812]], "Si": [[8.824, 3.04, 6.265], [7.406, 5.301, 4.91], [8.992, 9.848, 8.604]], "Sn": [[5.362, 5.797, 1.932], [3.368, 8.317, 0.048], [4.442, 5.723, 4.982], [9.224, 2.033, 1.712], [6.596, 0.287, 6.852], [3.568, 9.302, 3.471], [5.917, 5.229, 8.112], [8.05, 9.377, 1.958], [1.186, 0.779, 3.634], [9.223, 0.062, 4.835], [9.074, 7.572, 4.541], [8.849, 4.138, 9.391], [4.079, 8.392, 7.685], [6.425, 3.159, 0.584], [1.33, 3.984, 5.699], [6.144, 1.243, 3.228], [0.744, 3.731, 0.144], [9.033, 5.754, 1.708], [0.097, 10.608, 0.221], [10.549, 7.324, 9.885], [3.75, 1.96, 5.306], [5.779, 0.052, 10.11], [2.356, 5.409, 8.808], [4.011, 2.573, 8.818]]}}, "structure_relaxed_by_dft": {"cubic_cell_side_angstrom": 10.843, "positions_angstrom": {"Ga": [[2.947, 0.387, 0.732], [6.137, 8.95, 4.771], [0.596, 8.422, 2.339], [3.334, 3.227, 2.236], [0.447, 9.312, 6.894], [1.758, 5.928, 2.576]], "In": [[1.675, 7.164, 5.727], [6.944, 7.562, 10.144]], "O": [[3.441, 4.037, 5.482], [6.122, 5.415, 3.8], [8.125, 3.526, 7.639], [2.485, 1.59, 2.005], [5.067, 7.144, 0.527], [1.047, 10.281, 2.138], [10.403, 3.211, 6.122], [4.031, 4.576, 8.046], [10.113, 1.484, 3.478], [7.804, 6.625, 5.808], [7.482, 5.614, 9.2], [6.743, 9.494, 0.317], [8.785, 8.326, 9.251], [10.043, 10.764, 9.345], [6.024, 4.997, 6.116], [8.023, 3.797, 5.081], [0.184, 1.777, 0.626], [3.108, 7.253, 9.168], [1.879, 8.275, 3.841], [5.737, 1.415, 5.389], [7.321, 8.197, 3.528], [7.405, 2.7, 2.464], [9.558, 9.895, 7.091], [3.999, 1.22, 10.314], [7.619, 9.827, 5.594], [8.152, 7.51, 1.137], [2.979, 0.155, 4.412], [1.843, 2.461, 4.504], [9.105, 0.057, 1.093], [1.857, 4.243, 1.752], [3.851, 9.733, 1.474], [10.582, 7.841, 5.751], [3.055, 1.944, 7.167], [8.398, 1.421, 6.124], [7.088, 5.079, 1.145], [5.275, 9.523, 6.48], [4.566, 2.512, 3.466], [0.307, 10.667, 5.258], [7.834, 0.176, 3.272], [3.629, 6.754, 6.469], [10.796, 6.618, 2.388], [9.974, 3.946, 1.569], [8.232, 2.703, 10.683], [7.436, 10.422, 8.584], [9.483, 5.757, 10.561], [1.278, 5.37, 7.135], [9.732, 9.077, 3.32], [3.664, 5.588, 3.064], [5.701, 7.233, 8.353], [2.244, 7.47, 1.465], [1.123, 5.808, 10.308], [4.706, 7.784, 4.242], [4.686, 4.004, 1.202], [2.325, 9.043, 6.715], [6.009, 1.188, 1.0], [8.651, 5.76, 3.703], [1.982, 10.089, 10.46], [0.593, 8.03, 8.345], [1.339, 5.531, 4.416], [5.553, 1.152, 8.332], [4.517, 9.395, 9.49], [10.639, 8.609, 0.56], [5.385, 10.218, 3.547], [10.675, 3.572, 9.22], [5.736, 3.536, 9.529], [2.472, 3.564, 9.796]], "Si": [[8.816, 3.026, 6.258], [7.397, 5.286, 4.912], [8.98, 9.831, 8.596]], "Sn": [[5.36, 5.803, 1.937], [3.353, 8.317, 0.042], [4.434, 5.708, 4.981], [9.22, 2.031, 1.71], [6.601, 0.281, 6.837], [3.559, 9.295, 3.46], [5.918, 5.23, 8.098], [8.036, 9.366, 1.954], [1.187, 0.784, 3.633], [9.221, 0.049, 4.822], [9.042, 7.578, 4.562], [8.836, 4.133, 9.383], [4.077, 8.393, 7.678], [6.422, 3.164, 0.589], [1.323, 3.987, 5.682], [6.137, 1.243, 3.219], [0.745, 3.724, 0.135], [9.025, 5.747, 1.719], [0.097, 10.6, 0.215], [10.541, 7.314, 9.886], [3.75, 1.954, 5.3], [5.775, 0.058, 10.093], [2.355, 5.406, 8.798], [4.014, 2.575, 8.809]]}}, "run_times": ["r²SCAN response to a field in our DFT code, 4 runs (96 to 101 atoms): 26 to 32 s each on one H100."]}